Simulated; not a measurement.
{"formula": "LaFe2SiN", "space_group": "Cmcm", "property": "plasma frequency and Fermi velocity", "method": {"name": "r²SCAN", "program": "The DFT code and BoltzTraP2 26.3.1", "known_error": "In our tests on 28 metals, its plasma frequencies missed the measured ones by 13% in the median and were mostly too high, most of all in the magnets Fe and FeSn, at 1.7 and 2.6 times the measured."}, "notes": ["BoltzTraP2 interpolated the bands from 5832 irreducible k-points. The sums over the Fermi surface are at 300 K, without spin–orbit coupling. The plasma frequency is Drude's, unscreened. All electrons are taken to have one mean free path λ, which isn't calculated. Correlations that make electrons heavier are left out.", "These are the figures of the magnetic order that is given, and can change much with that order.", "The remaining notes are on the crystal's structure and ground state.", "r²SCAN can give a metal moments that are too large, or that the real one lacks, and can choose the wrong order."], "caution": "Some of these results are doubtful; see the notes after them.", "values": {"plasma_frequency_eV": 0.6, "rms_fermi_velocity_1e5_m_per_s": 2.05, "resistivity_times_mean_free_path_1e-16_ohm_m2": 312, "lowest_plasma_frequency_eV": 0.43, "highest_plasma_frequency_eV": 0.78, "resistivity_times_mean_free_path_along_best_axis_1e-16_ohm_m2": 205, "resistivity_times_mean_free_path_along_worst_axis_1e-16_ohm_m2": 490}, "structure": {"cell": {"a": 3.73, "b": 11.065, "c": 7.247}, "sites": [["La", "4c", 0, 0.4564, 0.25], ["Fe", "8f", 0, 0.1684, 0.0528], ["Si", "4c", 0, 0.7304, 0.25], ["N", "4a", 0, 0, 0]], "relaxed_in": "r²SCAN", "starting_structure": "a calculated one from the Alexandria database"}, "ground_state": {"method": "r²SCAN", "program": "dft", "energy_above_hull_meV_per_atom": 78, "magnetic_order": "antiferromagnetic"}, "notes_on_the_results": {"notes": ["The plasma frequency is 0.78 eV along a, 0.54 along c and 0.43 along b, with a root mean square of 0.60. On their own k-mesh, these sums have 0.050 states per eV and atom at the Fermi level.", "The resistivity times λ is 205 × 10⁻¹⁶ Ω m² along a, 369 along c and 490 along b, with a harmonic mean of 312.", "In this method it has few carriers, whose number rests on a slight overlap of the bands, so these figures are only rough.", "The remaining notes are on the crystal's structure and ground state.", "The ground state's bands, in r²SCAN, touch or overlap only slightly, and that functional can close a real gap."]}, "run_times": {"this_property": ["r²SCAN single point with band energies, 28 runs (20 atoms, 120 k-points, spin-polarised): from 25 s (bands at 60 k-points) to 76 s (bands at 449 k-points) on 16 vCPUs (AMD EPYC), summing to 27 min.", "BoltzTraP2, band interpolation and Boltzmann transport, 5 runs (20 atoms, 14 bands): from 3 s (60 irreducible k-points) to 28 s (2,169 irreducible k-points) on 4 vCPUs (AMD EPYC), summing to 46 s.", "BoltzTraP2, band interpolation and Boltzmann transport (20 atoms, 14 bands, 5,832 irreducible k-points): 3.6 min on 32 vCPUs (AMD EPYC).", "Together these used 9.3 vCPU-hours."]}}